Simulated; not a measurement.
{"material": "amorphous SiO₂/largely crystalline HfO₂ with an oxide layer of 75% Mo and 25% V", "family": "dipole layers between amorphous silica and largely crystalline hafnia", "design": {"dopant": "V", "codopant": "Mo", "share": 75}, "added_cations_1e14_per_cm2": {"Mo": 5.44, "V": 1.81}, "method": "Learned potentials made this structure. NEP89 quenched the two films, and PET-MAD relaxed them, and then, with every mass set to 25 u, melted the middle of the stack at 5000 K, held it at 3200 K for 4.5 ps, cooled it to 1400 K in 9 ps and then to 100 K, and relaxed it. r²SCAN at 500 eV (PAW, Γ point, dipole correction) then relaxed it for up to 12 steps, towards 0.12 eV/Å. Atoms tagged 0 stayed where the potentials put them, and those tagged 2 moved as one body. The undoped stacks' and crystalline oxides' values were calculated beforehand in the DFT code, with the same PAW files. A threshold shift is the vacuum step of a blank, which is the same stack with a layer of HfO₂, less this stack's.", "check_against_measurements": "This method missed its check: for six elements, differences between mean shifts were 0.32 V off, where 0.25 was allowed and predicting no change gives 0.44. That supports a large change's direction, and not its size. The other quantities are unchecked. No measured shift was compared for Mo. No measured shift was compared for V.", "limits": "There is no silicon channel, gate metal or fixed charge, and the layer was put at the interface by hand. The potentials have no explicit long-range electrostatics. PET-MAD's energies favour large dipoles more than r²SCAN's do, so it probably exaggerates differences between layers. The slab's free faces can set its gap. The melt's height is fixed by an assumed volume for each oxide, which the added thickness mostly repeats.", "note": "This is one small glass. Its step scatters from glass to glass by 0.6 to 1.2 V, depending on the layer, so only the mean of many is a prediction. A state's shares are as the DFT code divides it among the atoms, and another division would give other shares.", "zero_of_the_shifts": "The blank only adds HfO₂ to HfO₂, which should shift nothing, yet its vacuum step lies 0.26 ± 0.05 V from that of the stack with no layer, for an unknown cause. So the zero of these shifts is unsure by about that much, and those from the blank were mostly more negative than the measured ones. This layer's mean shift is negative from the blank and positive from the stack with no layer, so the calculation doesn't show which way it moves a threshold.", "threshold_shift_of_all_cells_V": {"mean": -0.216, "standard_error": 0.086, "cells": 121, "mean_from_the_stack_with_no_layer": 0.033}, "r2SCAN": {"vacuum_step_hafnia_less_silica_eV": -1.692, "slab_gap_eV": 2.352, "highest_filled_state_shares": {"Si": 0.0, "O": 0.96, "Hf": 0.04, "Mo": 0.0, "V": 0.0}, "lowest_empty_state_shares": {"Si": 0.0, "O": 0.34, "Hf": 0.01, "Mo": 0.34, "V": 0.3}, "threshold_shift_V": 0.066, "largest_force_left_eV_per_angstrom": 0.062, "dopants": {"Mo": {"effective_coordination_number": 3.86, "oxygen_bond_angstrom": 1.783, "share_of_its_oxygens_on_Si": 0.12, "share_of_its_oxygens_on_Hf": 0.42}, "V": {"effective_coordination_number": 3.7, "oxygen_bond_angstrom": 1.719, "share_of_its_oxygens_on_Si": 0.11, "share_of_its_oxygens_on_Hf": 0.44}}, "Si_O_Si_bridges": 46, "oxygens_on_one_Si": 4, "O_O_bonds": 0}, "structure_from_the_learned_potentials": {"cell_angstrom": [10.5, 10.5, 31.0], "elements": "Si Si O O Si O O Si O Si Si Si O O O O Si Si O O O O Si O O O O O Si O Si O O O O O Si O Si O Si O O O O O O O O O Si O Si Si Si Si O Si O O O O O Si Si O O O O O O Si O O O O O O Hf O O O O O Hf O O Hf O Hf O O Hf O O O Hf Hf O Hf Hf O O Hf O O O O Hf Hf O Hf Hf Hf O O O O Hf O O O O O O O Hf O Hf Hf O O Hf O O O O Hf Hf Hf O Hf O O Mo O O V O O O O O O V O O O O O Mo O O Mo O O O Mo Mo O O Mo O O O", "tags": "1001111011100101110100101010010110101001110001111110100011100001001110101122122121122222211111211212222112122221212111122211111121222121212111221111111111111111111111111111111", "positions_angstrom": [[6.515, 6.035, 13.426], [10.06, 7.42, 6.506], [2.42, 7.739, 7.644], [3.465, 8.314, 10.08], [9.135, 0.969, 11.889], [0.891, 3.432, 9.786], [6.408, 3.43, 10.656], [6.4, 3.985, 7.052], [6.084, 0.357, 11.279], [4.019, 2.47, 13.577], [4.958, 8.708, 13.511], [7.18, 6.887, 6.2], [9.618, 8.591, 7.558], [5.494, 1.806, 13.61], [2.889, 2.609, 8.568], [0.38, 9.351, 9.734], [10.22, 3.488, 10.885], [7.589, 4.209, 9.839], [6.654, 5.325, 6.11], [10.108, 4.907, 11.687], [2.307, 5.9, 5.849], [6.117, 7.909, 5.469], [5.064, 4.025, 11.38], [0.992, 3.598, 7.042], [4.234, 4.586, 10.114], [8.722, 7.001, 5.64], [9.62, 7.489, 11.284], [6.251, 1.048, 8.616], [8.091, 9.01, 7.922], [5.662, 4.937, 12.592], [3.432, 8.661, 8.494], [2.26, 0.172, 10.822], [0.336, 5.994, 19.947], [0.709, 1.144, 8.49], [8.926, 3.381, 9.964], [4.889, 4.062, 7.622], [8.95, 6.063, 11.62], [2.571, 5.163, 8.323], [4.986, 8.916, 6.094], [10.326, 2.124, 19.689], [1.482, 0.006, 9.369], [9.807, 10.004, 12.045], [0.806, 8.001, 5.602], [0.138, 6.085, 7.267], [6.625, 2.439, 6.471], [6.078, 9.84, 13.774], [8.4, 1.022, 10.434], [8.087, 6.091, 13.009], [10.204, 2.201, 11.879], [7.852, 5.686, 10.47], [2.824, 9.198, 11.316], [2.778, 10.134, 8.487], [0.04, 8.812, 11.251], [1.266, 2.675, 8.377], [3.678, 4.028, 8.688], [6.469, 0.862, 6.991], [0.136, 0.931, 14.208], [6.398, 0.665, 12.888], [8.161, 1.17, 18.204], [7.447, 4.266, 8.251], [7.717, 10.283, 6.935], [4.834, 8.659, 7.7], [3.55, 8.438, 5.407], [7.018, 0.367, 9.926], [1.484, 5.181, 7.097], [7.299, 7.582, 7.685], [3.97, 3.041, 12.063], [7.575, 9.414, 9.405], [7.95, 1.107, 12.996], [5.354, 0.035, 6.066], [3.969, 9.334, 12.406], [2.321, 7.546, 6.029], [2.587, 7.733, 21.896], [2.699, 4.467, 21.953], [3.708, 4.333, 25.542], [6.153, 7.828, 25.589], [7.815, 0.7, 21.803], [6.473, 6.076, 23.777], [7.59, 0.828, 24.057], [2.284, 2.673, 20.131], [3.752, 6.073, 23.581], [1.492, 8.465, 11.916], [5.231, 4.31, 21.738], [9.006, 9.575, 23.58], [7.59, 4.327, 24.063], [8.96, 7.828, 25.538], [3.707, 0.829, 25.532], [2.341, 7.825, 24.059], [6.148, 0.823, 25.582], [6.673, 7.793, 20.266], [0.817, 7.683, 17.982], [7.454, 2.621, 20.127], [9.278, 9.534, 21.459], [2.806, 6.044, 15.942], [8.954, 0.83, 25.534], [2.424, 4.469, 17.917], [0.829, 4.019, 19.557], [10.254, 6.076, 25.166], [5.398, 9.426, 19.749], [2.341, 4.327, 24.063], [5.006, 9.574, 25.161], [6.472, 2.578, 23.775], [1.226, 9.576, 23.779], [6.653, 4.463, 20.288], [10.323, 4.083, 21.368], [6.152, 4.323, 25.593], [7.946, 6.102, 20.073], [9.0, 2.581, 23.581], [5.004, 6.074, 25.169], [2.338, 0.828, 24.061], [3.751, 2.584, 23.582], [9.384, 5.963, 21.479], [7.593, 7.825, 24.062], [3.83, 2.775, 21.434], [1.222, 6.075, 23.772], [10.393, 7.76, 21.665], [3.976, 8.281, 14.731], [7.862, 7.865, 21.937], [9.096, 2.42, 21.443], [8.958, 4.333, 25.539], [3.754, 9.573, 23.576], [1.221, 2.576, 23.772], [2.651, 0.785, 21.903], [0.227, 1.405, 16.786], [5.199, 7.885, 21.735], [6.717, 7.411, 17.854], [1.323, 0.786, 20.271], [4.651, 3.755, 19.388], [10.253, 9.575, 25.168], [3.999, 6.117, 21.536], [0.903, 7.824, 25.589], [0.897, 0.828, 25.59], [5.003, 2.576, 25.168], [7.929, 9.44, 19.889], [0.901, 4.324, 25.589], [7.905, 4.35, 21.951], [3.71, 7.827, 25.531], [1.339, 7.763, 20.186], [10.252, 2.576, 25.166], [4.165, 9.68, 21.523], [2.944, 6.253, 19.727], [6.794, 0.677, 19.747], [6.477, 9.574, 23.769], [9.0, 6.078, 23.58], [9.3, 2.319, 17.397], [2.576, 6.427, 13.392], [3.986, 9.062, 17.234], [2.534, 7.228, 14.741], [5.788, 7.414, 13.053], [5.392, 6.13, 19.894], [1.028, 4.097, 15.143], [2.823, 1.457, 13.966], [3.848, 3.762, 14.621], [8.852, 6.393, 16.61], [3.961, 5.149, 18.64], [1.843, 9.864, 15.619], [0.289, 9.536, 19.972], [4.87, 5.576, 17.343], [10.377, 0.797, 21.793], [8.464, 2.833, 16.033], [1.45, 0.971, 15.254], [7.142, 4.64, 17.97], [2.566, 2.355, 16.381], [10.238, 7.707, 16.597], [2.456, 0.649, 18.379], [9.438, 9.179, 16.568], [2.896, 9.404, 19.993], [7.044, 6.005, 16.903], [3.981, 10.229, 18.435], [5.068, 1.055, 21.07], [5.34, 0.911, 18.228], [2.518, 4.075, 15.911], [0.692, 7.526, 15.075], [6.524, 5.828, 15.083], [10.008, 3.934, 18.022]]}, "structure_after_r2SCAN": {"cell_angstrom": [10.5, 10.5, 31.0], "elements": "Si Si O O Si O O Si O Si Si Si O O O O Si Si O O O O Si O O O O O Si O Si O O O O O Si O Si O Si O O O O O O O O O Si O Si Si Si Si O Si O O O O O Si Si O O O O O O Si O O O O O O Hf O O O O O Hf O O Hf O Hf O O Hf O O O Hf Hf O Hf Hf O O Hf O O O O Hf Hf O Hf Hf Hf O O O O Hf O O O O O O O Hf O Hf Hf O O Hf O O O O Hf Hf Hf O Hf O O Mo O O V O O O O O O V O O O O O Mo O O Mo O O O Mo Mo O O Mo O O O", "tags": "1001111011100101110100101010010110101001110001111110100011100001001110101122122121122222211111211212222112122221212111122211111121222121212111221111111111111111111111111111111", "positions_angstrom": [[6.583, 5.975, 13.336], [10.06, 7.42, 6.506], [2.42, 7.739, 7.644], [3.475, 8.296, 10.068], [9.193, 0.916, 11.847], [0.918, 3.439, 9.78], [6.444, 3.399, 10.607], [6.4, 3.985, 7.052], [6.138, 0.356, 11.28], [4.129, 2.344, 13.519], [5.065, 8.634, 13.407], [7.18, 6.887, 6.2], [9.618, 8.591, 7.558], [5.631, 1.765, 13.623], [2.889, 2.609, 8.568], [0.432, 9.313, 9.731], [10.255, 3.449, 10.879], [7.631, 4.192, 9.825], [6.654, 5.325, 6.11], [10.165, 4.854, 11.694], [2.307, 5.9, 5.849], [6.117, 7.909, 5.469], [5.099, 3.961, 11.342], [0.992, 3.598, 7.042], [4.231, 4.559, 10.122], [8.722, 7.001, 5.64], [9.706, 7.433, 11.274], [6.251, 1.048, 8.616], [8.091, 9.01, 7.922], [5.699, 4.877, 12.548], [3.432, 8.661, 8.494], [2.281, 0.162, 10.823], [0.588, 5.694, 19.785], [0.709, 1.144, 8.49], [8.958, 3.349, 9.961], [4.889, 4.062, 7.622], [9.025, 6.016, 11.602], [2.571, 5.163, 8.323], [4.986, 8.916, 6.094], [10.565, 1.813, 19.523], [1.491, 0.007, 9.372], [9.839, 9.947, 12.012], [0.806, 8.001, 5.602], [0.138, 6.085, 7.267], [6.625, 2.439, 6.471], [6.162, 9.77, 13.733], [8.445, 0.991, 10.402], [8.166, 6.016, 12.984], [10.265, 2.141, 11.84], [7.923, 5.661, 10.453], [2.867, 9.192, 11.305], [2.778, 10.134, 8.487], [0.106, 8.764, 11.245], [1.266, 2.675, 8.377], [3.678, 4.028, 8.688], [6.469, 0.862, 6.991], [0.329, 0.758, 14.112], [6.495, 0.615, 12.883], [8.392, 0.837, 18.054], [7.447, 4.266, 8.251], [7.717, 10.283, 6.935], [4.834, 8.659, 7.7], [3.55, 8.438, 5.407], [7.041, 0.363, 9.912], [1.484, 5.181, 7.097], [7.299, 7.582, 7.685], [4.076, 2.895, 12.0], [7.57, 9.401, 9.403], [8.044, 1.053, 12.983], [5.354, 0.035, 6.066], [4.057, 9.305, 12.349], [2.321, 7.546, 6.029], [2.86, 7.459, 21.725], [2.956, 4.174, 21.767], [3.985, 4.027, 25.368], [6.43, 7.522, 25.416], [8.081, 0.403, 21.632], [6.75, 5.77, 23.604], [7.867, 0.522, 23.884], [2.529, 2.364, 19.959], [4.029, 5.766, 23.408], [1.554, 8.455, 11.941], [5.493, 3.994, 21.555], [9.284, 9.269, 23.407], [7.868, 4.021, 23.89], [9.238, 7.522, 25.365], [3.984, 0.522, 25.359], [2.618, 7.519, 23.886], [6.425, 0.517, 25.409], [6.929, 7.494, 20.096], [0.984, 7.374, 17.781], [7.7, 2.322, 19.953], [9.541, 9.231, 21.289], [2.981, 5.857, 15.763], [9.232, 0.524, 25.36], [2.62, 4.271, 17.813], [1.075, 3.718, 19.397], [10.532, 5.769, 24.993], [5.641, 9.133, 19.586], [2.619, 4.021, 23.89], [5.283, 9.268, 24.988], [6.749, 2.272, 23.602], [1.504, 9.27, 23.606], [6.911, 4.155, 20.111], [10.574, 3.78, 21.201], [6.429, 4.017, 25.42], [8.188, 5.797, 19.904], [9.277, 2.275, 23.408], [5.281, 5.768, 24.996], [2.615, 0.522, 23.888], [4.028, 2.278, 23.409], [9.634, 5.671, 21.306], [7.87, 7.519, 23.889], [4.087, 2.469, 21.255], [1.5, 5.769, 23.599], [10.664, 7.462, 21.499], [4.099, 8.108, 14.594], [8.142, 7.545, 21.763], [9.354, 2.119, 21.272], [9.236, 4.027, 25.366], [4.032, 9.267, 23.403], [1.498, 2.27, 23.598], [2.903, 0.466, 21.727], [0.432, 1.042, 16.702], [5.465, 7.575, 21.562], [6.939, 7.151, 17.77], [1.57, 0.482, 20.093], [4.874, 3.474, 19.19], [10.531, 9.269, 24.995], [4.252, 5.821, 21.372], [1.18, 7.518, 25.416], [1.174, 0.522, 25.417], [5.28, 2.27, 24.994], [8.173, 9.13, 19.734], [1.179, 4.018, 25.416], [8.165, 4.049, 21.772], [3.988, 7.52, 25.358], [1.579, 7.464, 20.01], [10.53, 2.27, 24.992], [4.399, 9.357, 21.35], [3.198, 6.015, 19.568], [7.04, 0.373, 19.571], [6.754, 9.268, 23.596], [9.278, 5.772, 23.407], [9.528, 1.999, 17.266], [2.808, 6.235, 13.187], [4.281, 8.812, 17.04], [2.693, 7.02, 14.543], [5.922, 7.371, 12.904], [5.622, 5.815, 19.719], [1.055, 4.009, 15.146], [3.018, 1.231, 13.884], [3.874, 3.624, 14.521], [9.021, 6.13, 16.412], [4.223, 4.908, 18.497], [2.004, 9.572, 15.448], [0.536, 9.237, 19.798], [5.083, 5.36, 17.177], [10.641, 0.496, 21.626], [8.718, 2.49, 15.881], [1.653, 0.707, 15.143], [7.346, 4.368, 17.777], [2.624, 2.164, 16.236], [10.417, 7.423, 16.388], [2.711, 0.349, 18.189], [9.616, 8.893, 16.381], [3.144, 9.103, 19.8], [7.217, 5.773, 16.764], [4.245, 9.946, 18.268], [5.307, 0.757, 20.9], [5.594, 0.638, 18.072], [2.573, 3.914, 15.845], [0.84, 7.256, 14.849], [6.599, 5.749, 14.985], [10.239, 3.624, 17.878]]}, "run_times": ["melt and quench of 2 cells with the learned potential PET-MAD, 64 runs (175 atoms): 3,344 to 6,126 s each on 4 vCPUs (AMD EPYC, Intel Xeon).", "r²SCAN relaxation, 128 runs (175 atoms): 108 to 1,922 s each on 16 vCPUs (AMD EPYC, Intel Xeon).", "HSE06 single point, 3 runs (175 atoms): 608 to 1,364 s each on 16 vCPUs (AMD EPYC, Intel Xeon)."]}